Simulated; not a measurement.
{"formula": "VCoB3", "space_group": "Cmcm", "property": "shifts of the vibrations at Γ with pressure", "method": {"name": "harmonic modes at Γ, from force constants by perturbation theory in r²SCAN, in cells with 2% less and more volume, with the shape and atoms relaxed", "program": "The DFT code, with our own scripts for the modes and their slopes", "known_error": "In our only test on a metal, Sb, the slope was nearly twice the measured one, while in 14 insulators without moments, half of 62 measured slopes, all under 10 cm⁻¹ per GPa, were met within 0.4."}, "notes": ["A Grüneisen parameter is −d ln ν/d ln V, and a slope is that times the frequency over the bulk modulus, both at zero pressure and 0 K.", "In our tests on 20 non-magnetic metals in r²SCAN, 1.5 times the k-points along each axis changed the highest line's Grüneisen parameter by 3% or less in 18, and by 10 and 14% in the other two.", "In our tests, two codes' Grüneisen parameters differed by up to 0.15 for lines above 170 cm⁻¹, and mostly by up to 0.4 for those from 90 to 150, and none under 90 was compared.", "The k-points can move a metal's low modes far: in our tests a denser mesh raised one by half in one metal, and made a large imaginary one real in another."], "caution": "Some of these results are doubtful; see the notes after them.", "structure": {"cell": {"a": 2.989, "b": 17.376, "c": 2.965}, "sites": [["V", "4c", 0, 0.0747, 0.25], ["Co", "4c", 0, 0.7959, 0.25], ["B", "4c", 0, 0.3751, 0.25], ["B", "4c", 0, 0.4749, 0.25], ["B", "4c", 0, 0.6797, 0.25]], "relaxed_in": "r²SCAN", "starting_structure": "a calculated one from the Materials Project"}, "values": {"highest_mode_slope_cm-1_per_GPa": 4.3, "highest_mode_gruneisen_parameter": 1.4, "least_gruneisen_parameter_of_modes_from_50_cm-1": 1.07, "modes": [{"frequency_cm-1": 190, "symmetry": "B3u", "allowed_in": "infrared", "gruneisen_parameter": 2.13, "slope_cm-1_per_GPa": 1.3, "kinetic_energy_and_motion": "Co 47%, V 45%"}, {"frequency_cm-1": 191, "symmetry": "B1g", "allowed_in": "Raman", "gruneisen_parameter": 1.52, "slope_cm-1_per_GPa": 1.0, "kinetic_energy_and_motion": "Co 47%, V 38%"}, {"frequency_cm-1": 209, "symmetry": "B3g", "allowed_in": "Raman", "gruneisen_parameter": 1.27, "slope_cm-1_per_GPa": 0.9, "kinetic_energy_and_motion": "V 43%, Co 43%"}, {"frequency_cm-1": 210, "symmetry": "B1u", "allowed_in": "infrared", "gruneisen_parameter": 1.44, "slope_cm-1_per_GPa": 1.0, "kinetic_energy_and_motion": "Co 54%, V 36%"}, {"frequency_cm-1": 256, "symmetry": "B1g", "allowed_in": "Raman", "gruneisen_parameter": 2.36, "slope_cm-1_per_GPa": 2.0, "kinetic_energy_and_motion": "V 55%, Co 43%"}, {"frequency_cm-1": 284, "symmetry": "B3g", "allowed_in": "Raman", "gruneisen_parameter": 1.78, "slope_cm-1_per_GPa": 1.7, "kinetic_energy_and_motion": "Co 55%, V 42%"}, {"frequency_cm-1": 286, "symmetry": "Ag", "allowed_in": "Raman", "gruneisen_parameter": 1.74, "slope_cm-1_per_GPa": 1.6, "kinetic_energy_and_motion": "V 78%, Co 20%"}, {"frequency_cm-1": 303, "symmetry": "B2u", "allowed_in": "infrared", "gruneisen_parameter": 1.48, "slope_cm-1_per_GPa": 1.5, "kinetic_energy_and_motion": "V 49%, Co 48%"}, {"frequency_cm-1": 332, "symmetry": "Ag", "allowed_in": "Raman", "gruneisen_parameter": 1.65, "slope_cm-1_per_GPa": 1.8, "kinetic_energy_and_motion": "Co 78%, V 21%"}, {"frequency_cm-1": 428, "symmetry": "B3u", "allowed_in": "infrared", "gruneisen_parameter": 2.02, "slope_cm-1_per_GPa": 2.9, "kinetic_energy_and_motion": "B 91%"}, {"frequency_cm-1": 453, "symmetry": "B1g", "allowed_in": "Raman", "gruneisen_parameter": 1.89, "slope_cm-1_per_GPa": 2.8, "kinetic_energy_and_motion": "B 95%"}, {"frequency_cm-1": 460, "symmetry": "B1u", "allowed_in": "infrared", "gruneisen_parameter": 1.59, "slope_cm-1_per_GPa": 2.4, "kinetic_energy_and_motion": "B 86%"}, {"frequency_cm-1": 463, "symmetry": "B3g", "allowed_in": "Raman", "gruneisen_parameter": 1.63, "slope_cm-1_per_GPa": 2.5, "kinetic_energy_and_motion": "B 84%"}, {"frequency_cm-1": 514, "symmetry": "B2u", "allowed_in": "infrared", "gruneisen_parameter": 1.62, "slope_cm-1_per_GPa": 2.7, "kinetic_energy_and_motion": "B 77%"}, {"frequency_cm-1": 515, "symmetry": "B3u", "allowed_in": "infrared", "gruneisen_parameter": 1.75, "slope_cm-1_per_GPa": 3.0, "kinetic_energy_and_motion": "B 85%, V 15%"}, {"frequency_cm-1": 528, "symmetry": "B1u", "allowed_in": "infrared", "gruneisen_parameter": 1.35, "slope_cm-1_per_GPa": 2.4, "kinetic_energy_and_motion": "B 82%, V 18%"}, {"frequency_cm-1": 550, "symmetry": "B1g", "allowed_in": "Raman", "gruneisen_parameter": 1.07, "slope_cm-1_per_GPa": 1.9, "kinetic_energy_and_motion": "B 97%"}, {"frequency_cm-1": 609, "symmetry": "Ag", "allowed_in": "Raman", "gruneisen_parameter": 1.32, "slope_cm-1_per_GPa": 2.6, "kinetic_energy_and_motion": "B 99%"}, {"frequency_cm-1": 611, "symmetry": "B3u", "allowed_in": "infrared", "gruneisen_parameter": 1.34, "slope_cm-1_per_GPa": 2.7, "kinetic_energy_and_motion": "B 93%"}, {"frequency_cm-1": 614, "symmetry": "B1g", "allowed_in": "Raman", "gruneisen_parameter": 1.35, "slope_cm-1_per_GPa": 2.7, "kinetic_energy_and_motion": "B 92%"}, {"frequency_cm-1": 669, "symmetry": "B2u", "allowed_in": "infrared", "gruneisen_parameter": 1.33, "slope_cm-1_per_GPa": 2.9, "kinetic_energy_and_motion": "B 98%"}, {"frequency_cm-1": 745, "symmetry": "Ag", "allowed_in": "Raman", "gruneisen_parameter": 1.2, "slope_cm-1_per_GPa": 2.9, "kinetic_energy_and_motion": "B 99%; stretches B–B"}, {"frequency_cm-1": 827, "symmetry": "B1u", "allowed_in": "infrared", "gruneisen_parameter": 1.36, "slope_cm-1_per_GPa": 3.7, "kinetic_energy_and_motion": "B 99%; stretches B–B"}, {"frequency_cm-1": 842, "symmetry": "B3g", "allowed_in": "Raman", "gruneisen_parameter": 1.36, "slope_cm-1_per_GPa": 3.8, "kinetic_energy_and_motion": "B 100%; stretches B–B"}, {"frequency_cm-1": 885, "symmetry": "B2u", "allowed_in": "infrared", "gruneisen_parameter": 1.43, "slope_cm-1_per_GPa": 4.2, "kinetic_energy_and_motion": "B 100%; stretches B–B"}, {"frequency_cm-1": 923, "symmetry": "Ag", "allowed_in": "Raman", "gruneisen_parameter": 1.4, "slope_cm-1_per_GPa": 4.3, "kinetic_energy_and_motion": "B 100%; stretches B–B"}, {"frequency_cm-1": 941, "symmetry": "B3g", "allowed_in": "Raman", "gruneisen_parameter": 1.4, "slope_cm-1_per_GPa": 4.3, "kinetic_energy_and_motion": "B 99%; stretches B–B"}], "bulk_modulus_GPa": 304, "percent_change_of_axes_for_1_percent_of_volume": {"a": 0.4, "b": 0.28, "c": 0.31}}, "ground_state": {"method": "r²SCAN", "program": "dft", "energy_above_hull_meV_per_atom": 0, "magnetic_order": "none"}, "notes_on_the_results": {"notes": ["If it's really a metal, free electrons largely hide the infrared lines.", "A separate calculation of its harmonic spectrum, by frozen waves, found no imaginary mode at its own wavevectors."]}, "run_times": {"this_property": ["r²SCAN relaxation in a fixed cell, 6 runs (10 atoms, 1,152 k-points): from 7 s (1 step) to 34 s (3 steps) on 16 vCPUs (AMD EPYC), summing to 88 s.", "r²SCAN DFPT Γ-point phonons with their ground state, 3 runs (10 atoms, 1,152 k-points): 13 to 16 min each on 16 vCPUs (AMD EPYC), summing to 42 min.", "Together these used 12 vCPU-hours."]}}